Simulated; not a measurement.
{"formula": "YAlO3", "space_group": "P6_3/mmc", "property": "an insulator's band gap by Slater's half-occupation idea, a semilocal stand-in for GW", "method": {"name": "the DFT-1/2 method, starting from the crystal as relaxed in r²SCAN", "program": "VASP 6.6.1; Quantum ESPRESSO 7.5 for the free atoms' tabulated potentials", "run_in": "PBEsol-1/2", "in_general": "Ferreira, Marques and Teles's method (2008) adds to PBEsol the change in an atom's potential on losing half an electron, cut off to give the widest gap. It is self-consistent, without spin–orbit coupling. Quantum ESPRESSO's atomic code gives that change in the potential, and VASP the levels. Our own scripts trim the change, add it to the PAW data, choose the shells and radii, and find the band edges.", "caveats": ["Its base functional and its rule for d shells were kept here partly because the alternatives overshot measured gaps further, and this crystal may have been among those compared.", "This hexagonal YAlO₃ follows an early report. A later study finds that compound to hold carbonate."]}, "values": {"band_gap_in_PBEsol-1/2_in_eV": 6.35, "excess_of_the_least_direct_gap_over_the_band_gap_in_PBEsol-1/2_in_eV": 0.25}, "structure": {"cell": {"a": 3.456, "c": 11.365}, "sites": [["Y", "2a", 0, 0, 0], ["Al", "2c", "1/3", "2/3", 0.25], ["O", "2b", 0, 0, 0.25], ["O", "4f", "1/3", "2/3", 0.0916]], "relaxed_in": "r²SCAN", "starting_structure": "a calculated one from the Materials Project"}, "notes_on_the_results": {"notes": ["Band gap in PBEsol-1/2, by VASP, on the structure that r²SCAN gave: 6.35 eV, indirect, from K to Γ. The least direct gap is 6.60 eV, at Γ.", "In plain PBEsol, the valence top's projection on the atoms' orbitals is 99% O p. Half an electron was taken from O 2p.", "The radius was scanned on a coarser k-mesh, where plain PBEsol gives a gap of 3.58 eV. With O 2p's potential cut off at 1.24, 1.45 and 1.70 Å, the gap is 6.01, 6.35 and 6.12 eV, so 1.47 Å was taken, at the peak of a curve through those.", "With the correction, the projection is 99% O p at the valence top, and 43% O s, 39% Al s and 10% Y s at the conduction bottom. Only 40% of the bottom projects on the atoms' orbitals, so much of it lies outside their spheres, which those shares don't show.", "Band gap in r²SCAN itself, by our DFT code in the ground state: 4.37 eV, indirect, from K to Γ."]}, "run_times": {"this_calculation": ["VASP, PBEsol-1/2 ground state and band-edge search, with the coarser runs that choose the correction (10 atoms, 98 k-points): 1.8 min on 16 vCPUs (Intel Xeon)."]}}